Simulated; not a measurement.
{"formula": "Ba2AuScO4", "space_group": "P4/mmm", "property": "lattice thermal conductivity", "of": {"temperature_K": 300}, "method": {"name": "the phonons' Boltzmann equation with three-phonon, four-phonon and isotope scattering, and wave-like tunnelling between branches, on forces from r²SCAN", "program": "The DFT code, phono3py 4.13 and FourPhonon 1.3, with our own scripts for the force constants", "known_error": "In our test of r²SCAN near 300 K on 7 crystals with such strongly damped phonons, it was typically a factor of 1.4 from the measured value, and mostly too low."}, "notes": ["The crystal is taken as perfectly ordered, and any mixing of its elements on one kind of site, as in a solid solution, would usually lower the conductivity, and greatly if their masses differ widely.", "The conductivity is a mean over directions, for the perfect lattice as it is at 0 K, whether or not that survives to this temperature.", "The force constants were fitted to the forces in 90 randomly displaced supercells, with Born charges found by perturbation theory with r²SCAN.", "The strongest bonds set the cubic forces' share, which says little of a loosely held atom.", "The carriers' medians are weighted by the heat that each mode carries, and that of the free path needn't be the product of the other two. These medians follow whichever modes still carry the heat, so more scattering can raise them.", "Branches are counted from the lowest at each wavevector.", "The phonons' mesh has 1,183 wavevectors, and a listed mode's share of the heat is that of all its equivalent wavevectors together. The modes nearest Γ also stand for the longer waves that the mesh misses, so their shares, and those of the lowest frequencies, depend on the mesh.", "Tunnelling between branches is in the conductivity, and is left out of the shares of the heat and of the medians.", "The grains' walls are taken to scatter every phonon. The values by axis within one grain have the bulk crystal's tunnelling.", "Wavevectors q are in the reciprocal axes of the conventional cell.", "The values leave out spin–orbit coupling.", "The remaining notes are on the crystal's structure and ground state.", "In our tests on compounds of Rh, Ir, Pd, Pt or Au with oxygen or a halogen, the gap in r²SCAN was typically 30 to 50% narrower than HSE06's, which may itself be too wide.", "With spin–orbit coupling a gap in r²SCAN is usually too narrow, so it needn't be nearer the real one than the gap without."], "caution": "Some of these results are doubtful; see the notes after them.", "values": {"conductivity_W_per_m_K": 3.5, "conductivity_by_axis_W_per_m_K": {"a": 3.5, "b": 3.5, "c": 3.7}, "isotopically_pure_conductivity_W_per_m_K": 3.5, "conductivity_in_100_nm_grains_W_per_m_K": 2.8, "conductivity_by_axis_within_one_100_nm_grain_W_per_m_K": {"a": 2.8, "b": 2.8, "c": 2.9}, "frequency_below_which_heat_is_carried_in_100_nm_grains_cm-1": {"50%": 100, "90%": 356}, "percent_of_heat_by_the_lowest_three_branches_in_100_nm_grains": 41, "lattice_thermal_diffusivity_mm2_per_s": 1.8, "isochoric_heat_capacity_MJ_per_m3_K": 2.0, "heat_carriers": {"median_free_path_nm": 8.0, "median_speed_km_per_s": 2.6, "median_lifetime_ps": 4.8, "percent_of_heat_capacity_that_carries_half_the_heat": 3.1}, "frequency_below_which_heat_is_carried_cm-1": {"50%": 63, "90%": 347}, "percent_of_heat_by_frequency_cm-1": {"0 to 50": 42, "50 to 100": 18, "100 to 150": 7, "150 to 200": 5, "200 to 250": 5, "250 to 300": 5, "300 to 350": 9, "350 to 400": 5, "over 400": 5}, "percent_of_heat_by_branch": {"1": 19, "2": 16, "3": 18, "4": 2, "5": 1, "6": 1, "7 to 24": 43}, "modes_that_carry_the_most_heat": [{"branch": 3, "at": "q = (1/13, 0, 1/7)", "equivalent_wavevectors": 8, "frequency_cm-1": 38, "speed_km_per_s": 4.4, "lifetime_ps": 24, "percent_of_heat": 4.4}, {"branch": 3, "at": "q = (1/13, 0, 0)", "equivalent_wavevectors": 4, "frequency_cm-1": 30, "speed_km_per_s": 4.2, "lifetime_ps": 30, "percent_of_heat": 3.1}, {"branch": 1, "at": "q = (1/13, 1/13, 1/7)", "equivalent_wavevectors": 8, "frequency_cm-1": 27, "speed_km_per_s": 2.6, "lifetime_ps": 38, "percent_of_heat": 2.1}, {"branch": 1, "at": "q = (1/13, 0, 1/7)", "equivalent_wavevectors": 8, "frequency_cm-1": 20, "speed_km_per_s": 2.6, "lifetime_ps": 32, "percent_of_heat": 2.1}, {"branch": 3, "at": "q = (0, 0, 1/7)", "equivalent_wavevectors": 2, "frequency_cm-1": 33, "speed_km_per_s": 5.6, "lifetime_ps": 24, "percent_of_heat": 1.9}, {"branch": 2, "at": "q = (1/13, 0, 0)", "equivalent_wavevectors": 4, "frequency_cm-1": 18, "speed_km_per_s": 2.7, "lifetime_ps": 42, "percent_of_heat": 1.8}, {"branch": 1, "at": "q = (1/13, 0, 0)", "equivalent_wavevectors": 4, "frequency_cm-1": 10, "speed_km_per_s": 1.7, "lifetime_ps": 110, "percent_of_heat": 1.8}, {"branch": 2, "at": "q = (1/13, 1/13, 0)", "equivalent_wavevectors": 4, "frequency_cm-1": 25, "speed_km_per_s": 2.6, "lifetime_ps": 49, "percent_of_heat": 1.6}], "heat_capacity_weighted_anharmonic_linewidth_percent_of_frequency": 4.1, "cubic_forces_at_classical_thermal_displacements_percent_of_harmonic": 17, "four_phonon_percent_of_heat_carrying_phonons_scattering": 12, "tunnelling_percent_of_conductivity": 8}, "structure": {"cell": {"a": 4.127, "c": 8.333}, "sites": [["Ba", "2g", 0, 0, 0.2758], ["Au", "1c", 0.5, 0.5, 0], ["Sc", "1d", 0.5, 0.5, 0.5], ["O", "2e", 0, 0.5, 0.5], ["O", "2h", 0.5, 0.5, 0.2393]], "relaxed_in": "r²SCAN", "starting_structure": "a calculated one, made by putting other elements into a structure from the Materials Project or the Crystallography Open Database and relaxing it with the learned potential PET-OMat"}, "ground_state": {"method": "r²SCAN", "program": "dft", "energy_above_hull_meV_per_atom": 0, "magnetic_order": "none"}, "notes_on_the_results": {"notes": ["The conductivity would be 14% higher without four-phonon scattering, and 1% lower in the relaxation-time approximation.", "Our own correction for the longest sound waves, which phono3py's mesh samples poorly, gives 9% of the conductivity.", "Tunnelling isn't calculated again for the mean values without four-phonon scattering, with one isotope of each element and in grains, but is held at 0.27 W/(m K).", "By the fitted force constants, the lowest optical mode at Γ is 71 cm⁻¹, moving the atoms mostly perpendicular to c, with 60% of its kinetic energy on Au and 37% on Ba; and the lowest mode of the waves that double the cell, at Z, is 26 cm⁻¹, moving the atoms mostly perpendicular to c, with 70% of its kinetic energy on Ba, 18% on O and 12% on Sc. Under 40 cm⁻¹ the fit can be off by tens of cm⁻¹, and can hide a weak instability.", "At 300 K its phonons are strongly damped. Heat then also shifts their frequencies, which is left out, and can change the value by a third or more.", "A separate calculation of its harmonic spectrum, by frozen waves, found no imaginary mode at its own wavevectors."]}, "run_times": {"this_property": ["Drawing of randomly displaced supercells: 1 s on 4 vCPUs (AMD EPYC).", "r²SCAN single point, 92 runs: from 11 s (40 atoms, 3 k-points) to 36 s (40 atoms, 2×2×2 k-mesh) on 4 vCPUs (AMD EPYC), summing to 32 min.", "r²SCAN single point, 2 runs (40 atoms, 10 k-points): 11 to 12 s each on 16 vCPUs (AMD EPYC).", "r²SCAN DFPT permittivity and Born charges with their ground state (8 atoms, 100 k-points, further k-points of its own for the field's response): 26 s on 4 vCPUs (AMD EPYC 9R14).", "phono3py and FourPhonon, phonon Boltzmann transport with three-phonon scattering and randomly sampled four-phonon processes, after a fit of force constants to given forces (8 atoms, 1,183 three-phonon q-points): 2.8 min on 16 vCPUs (AMD EPYC).", "Together these used 3.0 vCPU-hours."]}}